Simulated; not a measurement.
{"formula": "ScIrGe", "space_group": "Pnma", "property": "Seebeck coefficient against doping and temperature", "of": {"carriers": "holes"}, "method": {"name": "Boltzmann equation at a constant relaxation time, on HSE06's bands with spin–orbit coupling, as our own script fitted them to its levels and r²SCAN's", "program": "The DFT code and BoltzTraP2 26.3.1", "known_error": "In our tests on five undoped semimetals at 300 K, it had the wrong sign in two, and missed the measured coefficients by 8 to 79 μV/K, while it gave another, Fe₂VAl, a false gap of about 1 eV. In later tests with the DFT code on ScAs and WSi₂, whose bands overlap by over 1 eV, it had the right signs, and missed their small coefficients by up to 7 μV/K. Our only test on a doped crystal whose bands overlap by over 0.1 eV in r²SCAN was Cu₃SbSe₄, which is really a semiconductor, and there it missed measured coefficients by up to 370 μV/K."}, "notes": ["BoltzTraP2 interpolated the bands from 603 k-points that symmetry leaves distinct, and misses further points near the edges by about 2 meV.", "Each mass is that of one parabolic band with as many holes and the same conductivity or Seebeck coefficient. Those are of the holes alone, and count the undoped crystal's own among them.", "The values without an axis are for grains of all orientations side by side.", "While one sign of carrier conducts, the coefficient depends on how the relaxation time changes with energy, and not on its length. The second set of values has scattering in proportion to the density of states, which in doped crystals missed measurements by more, nearly always falling short, and sometimes had the wrong sign. Among undoped semimetals it had the measured sign in CoSi, NbP, NbAs, TaAs and ScAs, but on r²SCAN's bands not in Fe₂VAl.", "Doping only moves the Fermi level in the static crystal's bands, which is crude at 10²¹ per cm³. Phonon drag and polarons are left out, and whether the crystal can be so doped or so heated isn't calculated."], "caution": "Some of these results are doubtful; see the notes after them.", "values": {"net_doping_per_cm3": [1e+18, 1e+19, 1e+20, 1e+21], "seebeck_coefficient_microvolt_per_K": {"300 K": [17, 19, 40, 38], "600 K": [22, 24, 43, 65], "900 K": [16, 18, 32, 75]}, "seebeck_coefficient_with_scattering_by_density_of_states_microvolt_per_K": {"300 K": [41, 42, 49, 25], "600 K": [39, 40, 47, 39], "900 K": [37, 38, 43, 42]}, "seebeck_coefficient_by_axis_microvolt_per_K": {"a": {"300 K": [-57, -55, -36, 11], "600 K": [-104, -103, -91, 7], "900 K": [-134, -133, -128, -27]}, "b": {"300 K": [-35, -32, -2, 44], "600 K": [-40, -37, -12, 75], "900 K": [-37, -36, -19, 83]}, "c": {"300 K": [86, 86, 85, 38], "600 K": [121, 121, 120, 66], "900 K": [122, 122, 122, 83]}}, "conductivity_over_relaxation_time_1e18_per_ohm_m_s": {"300 K": [11, 11, 12, 43], "600 K": [17, 17, 18, 42], "900 K": [24, 24, 24, 41]}, "conductivity_over_relaxation_time_by_axis_1e18_per_ohm_m_s": {"a": {"300 K": [7.5, 7.4, 6.6, 7.9], "600 K": [11, 10, 9.5, 7.8], "900 K": [15, 14, 13, 8.8]}, "b": {"300 K": [10, 10, 9.7, 32], "600 K": [16, 16, 16, 32], "900 K": [24, 24, 23, 34]}, "c": {"300 K": [16, 16, 20, 88], "600 K": [24, 24, 28, 85], "900 K": [33, 33, 36, 80]}}, "undoped_seebeck_coefficient_microvolt_per_K": {"300 K": 17, "600 K": 22, "900 K": 16}, "undoped_seebeck_coefficient_with_scattering_by_density_of_states_microvolt_per_K": {"300 K": 41, "600 K": 39, "900 K": 37}, "undoped_seebeck_coefficient_by_axis_microvolt_per_K": {"a": {"300 K": -57, "600 K": -104, "900 K": -134}, "b": {"300 K": -35, "600 K": -40, "900 K": -38}, "c": {"300 K": 86, "600 K": 121, "900 K": 122}}, "undoped_conductivity_over_relaxation_time_1e18_per_ohm_m_s": {"300 K": 11, "600 K": 17, "900 K": 24}, "undoped_conductivity_over_relaxation_time_by_axis_1e18_per_ohm_m_s": {"a": {"300 K": 7.5, "600 K": 11, "900 K": 15}, "b": {"300 K": 10, "600 K": 16, "900 K": 24}, "c": {"300 K": 16, "600 K": 24, "900 K": 33}}, "undoped_carriers_of_each_sign_per_cm3": {"300 K": 1.3e+20, "600 K": 2.1e+20, "900 K": 3.2e+20}, "fermi_level_below_the_valence_band_top_eV": {"300 K": [0.08, 0.08, 0.1, 0.27], "600 K": [0.08, 0.08, 0.1, 0.26], "900 K": [0.09, 0.09, 0.11, 0.25]}, "conductivity_mass_in_electron_masses": {"300 K": [0.49, 0.49, 0.5, 0.66], "600 K": [0.55, 0.56, 0.57, 0.69], "900 K": [0.63, 0.63, 0.64, 0.75]}, "seebeck_mass_in_electron_masses": {"300 K": [1.0, 1.0, 1.1, 1.3], "600 K": [1.2, 1.2, 1.2, 1.2], "900 K": [1.2, 1.2, 1.2, 1.1]}, "highest_power_factor_over_relaxation_time_1e10_W_per_m_K2_s": {"300 K": 7.8, "600 K": 19, "900 K": 23}, "doping_at_that_power_factor_per_cm3": {"300 K": 5e+20, "600 K": 8e+20, "900 K": 1e+21}, "seebeck_coefficient_at_that_power_factor_microvolt_per_K": {"300 K": 56, "600 K": 74, "900 K": 75}, "overlap_of_these_bands_eV": 0.12}, "structure": {"cell": {"a": 6.491, "b": 4.131, "c": 7.453}, "sites": [["Sc", "4c", 0.0143, 0.25, 0.1895], ["Ir", "4c", 0.1621, 0.25, 0.5576], ["Ge", "4c", 0.283, 0.25, 0.8785]], "relaxed_in": "r²SCAN", "starting_structure": "a calculated one from the Materials Project"}, "ground_state": {"method": "r²SCAN", "program": "dft", "energy_above_hull_meV_per_atom": 0, "magnetic_order": "none"}, "notes_on_the_results": {"notes": ["The bands are r²SCAN's, corrected by a fit to HSE06's own levels at 52 k-points. Near the edges the fit misses a point that is left out of it by about 7 meV, on average.", "The bands have an overlap of 0.12 eV, against an overlap of 0.33 eV in r²SCAN with spin–orbit coupling. A narrow gap or an overlap can change much with the method, and these results with it. HSE06 was made self-consistent on a thin k-mesh, which can widen a narrow gap by about 0.05 eV.", "Within 0.3 eV of their top, the valence bands have maxima at the zone-boundary point k = (0.5, 0, 0) (one valley, shared by 2 bands) and at Γ (one valley, 0.12 eV lower). Here k is in the reciprocal axes of the conventional cell. Valleys with a barrier of under 15 meV between them count as one.", "If the real crystal has a gap, even HSE06 may leave it too narrow or closed, since the structure was relaxed without one, which can move the bonds that set it.", "The undoped crystal's own electrons and holes change the coefficient by 10 μV/K or more up to 10²⁰ per cm³ at 300 K, up to 10²⁰ at 600 K and up to 10²¹ at 900 K, and the second set's often at heavier doping and lower temperature too. Those values hang on the overlap, and on giving electrons and holes the same relaxation time.", "The undoped values hang on the overlap, and the coefficient above all on the assumption that electrons and holes have the same relaxation time.", "The highest power factor is sought among the dopings of 10¹⁷ to 10²¹ per cm³ that give the coefficient the carriers' own sign, and leave the Fermi level within 0.5 eV of the overlap. At 900 K it is still rising at one of those limits. At 300, 600 and 900 K its coefficient is under 100 μV/K in size, so the carriers' own conduction of heat would leave a poor thermoelectric."]}, "run_times": {"this_property": ["r²SCAN+SOC single point with band energies, 14 runs (12 atoms, 240 k-points): from 34 s (bands at 16 k-points) to 1.7 min (bands at 71 k-points) on 16 vCPUs, summing to 13 min.", "Gaussian-process model of a hybrid's correction to the bands, 4 runs: 2 s each on 4 vCPUs (AMD EPYC), summing to 8 s.", "HSE06+SOC single point with band energies, 4 runs (12 atoms, 24 k-points, light settings): from 11 min to 16 min (both of those: bands at 9 k-points) on 16 vCPUs (AMD EPYC), summing to 51 min.", "BoltzTraP2, band interpolation and Boltzmann transport (12 atoms, 8 bands, 603 irreducible k-points): 17 s on 4 vCPUs (AMD EPYC).", "BoltzTraP2, band interpolation and search for valleys (12 atoms, 8 bands, 603 irreducible k-points): 15 s on 4 vCPUs (AMD EPYC).", "Together these used 17 vCPU-hours."]}}